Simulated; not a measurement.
{"property": "capture of carriers at a defect's level", "host": "α-Al₂O₃", "formula": "Al2O3", "space_group": "R-3c", "defect": "C on a site of Al next to Mg on a site of Al", "symbol": "C_Al–Mg_Al", "level": "(+3/+2)", "series": ["Capture at the levels of C_Al–Mg_Al in α-Al₂O₃", "Capture at the (+3/+2) level of C_Al in α-Al₂O₃, alone and with a neighbouring defect", "Capture at the (+3/+2) level of Mg_Al in α-Al₂O₃, alone and with a neighbouring defect"], "method": "Every value is calculated by DFT, and not measured, in our plane-wave PAW DFT code. Each is under its method's name: the screened hybrid HSE06; DD-r²SCAN, which is r²SCAN with a share of 1/ε∞ = 0.322 of unscreened exact exchange; the middle-range hybrid HISS; or plain r²SCAN, whose gap is too narrow. The cell has 190 sites, on r²SCAN's lattice, with one mean-value k-point and smooth cutoffs centred on 510 eV (HSE06 and HISS) and 540 eV (DD-r²SCAN and r²SCAN). Each charge's start came from a search of many sites, shapes and spins in r²SCAN and HSE06, on an earlier build. HSE06 relaxed those starts. To find two states that a downhill path joins, one charge's structure is then given the other charge and relaxed. Each method relaxed both states at those spins, and followed each along the line through the minima, with closed shells kept unpolarised. Lower electronic states were searched for at both minima's structures, and not at the other points. The points take a looser SCF tolerance than the default, which moved a test's energy by under 0.2 meV. Where the carrier leaves its orbital on the defect, the difference of the two curves is extended as a straight line. Levels have Kumagai and Oba's correction (Phys. Rev. B 89, 195205), and count from that method's own band edges. The ions beyond the cell are added, as a second vibration that a point charge displaces, to the relaxation energies, Huang–Rhys factors, light, barriers and cross-sections. Cross-sections follow Alkauskas, Yan and Van de Walle (Phys. Rev. B 90, 075202), on each method's anharmonic curves. All take HSE06's electron–phonon coupling with the bands within 26 meV of the edge, uncorrected for the cell's charge, and a point charge's Sommerfeld factor at HSE06's harmonic mean mass. That analysis is by our own code. There is no spin–orbit coupling, dispersion term, vibrational entropy or narrowing of the gap by vibrations.", "lab_check": {"result": "This kind missed most of the marks that were set before it was compared with measurements. Only its levels passed. The figures are HSE06's, mostly for Si, Ge and GaN, and no gate oxide or silicon nitride was checked.", "levels": "Passed in HSE06 and DD-r²SCAN, and missed in the other two. 55 of 57 were found, and missed by 0.13 eV on average (10% of the gap), and by up to 0.67. DD-r²SCAN's missed by 0.13, HISS's by 0.18 and r²SCAN's by 0.28. Differences within a host missed by 0.14 eV, which is 90% of their mean size, though those over 0.2 eV had the right sign in 93% of pairs. The only three in oxides (Ga₂O₃ and ZnO) were all about 0.4 eV too shallow (34 to 71% of their depth). HSE06's gaps of GaN and AlN are 8% too narrow, and the other hybrids' 5 to 16% too wide. Oxides' gaps may be further off.", "relaxation_energies": "Missed. 20 were too large by 0.17 eV on average (53% of the measured mean), as an offset and not a factor, and the other hybrids' were larger still. In GaN about 0.07 eV of that comes from how the measured ones are defined. Changes within a host were good to 28%, and those over 0.1 eV had the right sign in 96% of pairs. Ten phonon energies were 37% too low, largely as they leave out the ions beyond the cell.", "light": "Missed. All 16 energies were too low, by 0.45 eV on average (17%; DD-r²SCAN's missed by 12% and HISS's by 11%) and by up to 1.3 in ZnO, though changes over 0.2 eV within a host all had the right sign. Ten widths in GaN were within 11% on average, but their order was unreliable.", "cross_sections": "Missed badly. 30 of 44 got a value. The 16 that release under three times their relaxation energy were off by a median factor of 10, and by up to 10⁵. The other 14 were off by a median factor of about 6,000, and by up to 10¹⁰ or more, nearly all too low, as were all 7 at attractive centres.", "barriers": "Missed. The cross-sections' own had a value for only 11, which missed by 0.02 eV on average, or as much as their size. Of the 16 classical barriers on the curves, 8 were under 0.1 eV, and the rest were 0.12 to 2.3 eV. So a high barrier or a small cross-section here doesn't show that the real capture is slow."}, "known_error": "A random sample, of 69 levels of 25 defects, was repeated in HSE06 in a cell about twice as large, at one k-point. In gaps over 2 eV the levels moved by 0.3% of the gap on average, the relaxation energies by 1.5% of their mean and the barriers by 5% of theirs. In narrower gaps those were 1.3%, 7% and 27%, the last mostly in a few cases. Cross-sections typically moved under twofold, but at worst by over 10⁵ (in Ge). By the later, fuller set of those repeats, about one in nine distances between the minima, and one in seven Huang–Rhys factors, moved by 10% or more. Searching 26 crossings in all coordinates changed their barriers by about 20% of their mean, and lowered 5 by over 0.1 eV. In a small cell, VASP's HSE06 repeated 172 sums of the two relaxation energies to 0.3% of their mean in the wider gaps, and to 0.5% in the narrower. In one more it ended in another electronic state, and was 55% higher. A barrier that rests on an extended curve is rough. Searching 61 defects again, with three times the random moves, found a lower state at 7 of their 183 stable charges (4%).", "definitions": "Q is the mass-weighted distance along the straight line from the higher charge's minimum (x = 0) to the lower's (x = 1). A charge's relaxation energy is its energy at the other's structure above its own minimum. Its phonon energy is from the cell's curvature along Q about that minimum, and its Huang–Rhys factor counts the phonons in its relaxation. A barrier on the curves is the least classical energy at which the two states meet, with the carrier at its band's edge. Tunnelling or a crossing off the line can make a real activation energy far lower, and a repulsive centre's field adds to it. Marcus's is (released − λ)²/4λ, for the mean relaxation energy λ, where the two are within twofold. A capture is inverted if it releases more than the final charge's relaxation energy. Light's energies are vertical ones, between the level and that band's edge. They're given where they lie in the gap and both charges keep the carrier on the defect, and don't show that it glows. A width is at half height, for a Gaussian. It takes one vibration along the line for all those in the cell, and so is narrower than they would give wherever soft and stiff ones both take part. A cross-section is for direct capture by many phonons alone, into one final structure, and is the coefficient over √(3kT/m), with the density-of-states mass. It leaves out capture through excited or hydrogen-like states, other vibrations, Auger capture and light, so a real one can be far larger. The carrier is taken to be in its band, though many oxides trap holes by themselves. A host's atom between the sites, with an empty site beside it, has sometimes just swung aside by about 1 Å, with its bonds whole. A small v is a vacancy.", "notes_with_values_in_HSE06_unless_they_name_another_method": ["Some of these results are doubtful; see the notes after them."], "band_gap_eV": {"HSE06": 8.11, "DD-r²SCAN": 10.15, "HISS": 9.45, "r²SCAN": 7.15}, "level_above_valence_band_eV": {"HSE06": 0.12, "DD-r²SCAN": 1.14, "HISS": 0.5, "r²SCAN": -0.47}, "distance_between_the_minima_u½Å": {"HSE06": 1.67, "DD-r²SCAN": 1.76, "HISS": 1.76, "r²SCAN": 1.2}, "longest_move_of_an_atom_Å": {"HSE06": 0.15, "DD-r²SCAN": 0.18, "HISS": 0.18, "r²SCAN": 0.12}, "part_of_each_relaxation_energy_from_ions_beyond_the_cell_eV": 0.39, "states": [{"charge": 3, "net_spin_μB": 3, "structure_in_HSE06": "One C lies 0.73 Å from a 6-fold site of Al, with 3 O at 1.27 to 1.30 Å. One Mg lies on a 6-fold site of Al, with 6 O at 1.93 to 2.11 Å. Those two atoms are 2.98 Å apart.", "relaxation_is_a_rough_one_from_an_extended_curve_in": "HSE06 and r²SCAN", "relaxation_energy_eV": {"HSE06": 1.16, "DD-r²SCAN": 1.53, "HISS": 1.5, "r²SCAN": 0.56}, "phonon_energy_meV": {"HSE06": 51, "DD-r²SCAN": 56, "HISS": 56, "r²SCAN": 42}, "Huang_Rhys_factor": {"HSE06": 19.0, "DD-r²SCAN": 24.0, "HISS": 23.0, "r²SCAN": 7.5}}, {"charge": 2, "net_spin_μB": 2, "structure_in_HSE06": "One C lies 0.77 Å from a 6-fold site of Al, with 3 O at 1.27 to 1.30 Å. One Mg lies on a 6-fold site of Al, with 6 O at 1.93 to 2.11 Å. Those two atoms are 2.96 Å apart.", "relaxation_energy_eV": {"HSE06": 1.15, "DD-r²SCAN": 1.6, "HISS": 1.6, "r²SCAN": 0.69}, "phonon_energy_meV": {"HSE06": 56, "DD-r²SCAN": 61, "HISS": 61, "r²SCAN": 46}, "Huang_Rhys_factor": {"HSE06": 17.0, "DD-r²SCAN": 24.0, "HISS": 24.0, "r²SCAN": 10.0}}], "electron_capture": {"reaction": "C_Al–Mg_Al(+3) + e⁻ → C_Al–Mg_Al(+2)", "centre": "attractive", "energy_released_eV": {"HSE06": 8.0, "DD-r²SCAN": 9.01, "HISS": 8.94, "r²SCAN": 7.62}, "barrier_rests_on_an_extended_curve_in": "HSE06, DD-r²SCAN, HISS and r²SCAN", "barrier_on_the_curves_eV": {"HSE06": "over 2.5", "DD-r²SCAN": "over 2.5", "HISS": "over 2.5", "r²SCAN": "over 2.5"}, "Marcus's_barrier_eV": {"HSE06": "over 2.5", "DD-r²SCAN": "over 2.5", "HISS": "over 2.5", "r²SCAN": "over 2.5"}, "emitted_light_eV": {"HSE06": 6.84, "DD-r²SCAN": 7.41, "HISS": 7.34, "r²SCAN": 6.93}, "its_width_at_0_K_eV": {"HSE06": 0.57, "DD-r²SCAN": 0.74, "HISS": 0.74, "r²SCAN": 0.54}, "doubts_on_the_cross_section": "In HSE06 the capture releases over three times its relaxation energy, where one vibration gives far too little, and other routes usually take over. An attractive centre often captures much faster through its hydrogen-like states.", "direct_multiphonon_cross_section_at_300_K_cm²": {"HSE06": "under 1e-24", "DD-r²SCAN": "under 1e-24", "HISS": "under 1e-24", "r²SCAN": "under 1e-24"}, "in_HSE06": {"coupling_eV_per_u½Å": 0.0057, "coupling_taken_at": "C_Al–Mg_Al(+3)", "Sommerfeld_factor_at_300_K": 30.0}}, "hole_capture": {"reaction": "C_Al–Mg_Al(+2) + h⁺ → C_Al–Mg_Al(+3)", "centre": "repulsive", "energy_released_eV": {"HSE06": 0.12, "DD-r²SCAN": 1.14, "HISS": 0.5, "r²SCAN": -0.47}, "barrier_on_the_curves_eV": {"DD-r²SCAN": 0.03}, "Marcus's_barrier_eV": {"HSE06": 0.23, "DD-r²SCAN": 0.03, "HISS": 0.18, "r²SCAN": 0.48}, "absorbed_light_that_frees_the_carrier_eV": {"HSE06": 1.27, "DD-r²SCAN": 2.74, "HISS": 2.11, "r²SCAN": 0.22}, "doubts_on_the_cross_section": "A point charge overstates the repulsion of so heavy or weakly screened a carrier.", "direct_multiphonon_cross_section_at_300_K_cm²": {"HSE06": 6.6e-24, "DD-r²SCAN": 3e-20, "HISS": 1.7e-22}, "its_range_among_the_hybrids_in_decades": 3.7, "in_HSE06": {"coupling_eV_per_u½Å": 0.041, "coupling_taken_at": "C_Al–Mg_Al(+3)", "Sommerfeld_factor_at_300_K": 5.9e-06, "coefficient_at_300_K_cm³_per_s": 5.2e-17, "cross_section_cm²": {"150 K": "under 1e-24", "450 K": 2.8e-22}, "its_activation_energy_near_300_K_eV": 0.26}}, "agreement_between_methods": {"the_level_lies": {"in the gap's lower half": "HSE06, DD-r²SCAN and HISS", "outside the gap": "r²SCAN"}, "the_lower_barrier_on_the_curves_is": {"the hole's": "HSE06, DD-r²SCAN, HISS and r²SCAN"}, "the_electron's_capture_is": {"inverted": "HSE06, DD-r²SCAN, HISS and r²SCAN"}, "the_hole's_capture_is": {"not inverted": "HSE06, DD-r²SCAN, HISS and r²SCAN"}, "range_of_λ_among_the_hybrids_as_percent_of_its_mean": 28}, "atoms_in_HSE06": {"orbital_that_takes_the_carrier": "By Löwdin's projections at x = 0.5 and one k-point, which can make like atoms differ, it has 55% on O9 (mostly p) and 18% on O13 (mostly p), and 7% on the half of the atoms that is furthest from the defect.", "bonds_and_near_distances_that_change_most_Å_from_+3_to_+2": ["O9–O13 2.42 → 2.65", "Al3–O9 2.016 → 1.864", "Al2–O12 1.904 → 2.019", "Al2–O9 1.911 → 1.797", "Al5–O13 2.060 → 1.957", "O2–Al1 2.432 → 2.335", "Al4–O15 1.860 → 1.950"], "columns": "atom | place at x = 0, in Å from the defect's middle | move to x = 1, in Å | moments at x = 0 and 1, in μB | Bader charges likewise", "nearest_atoms": ["C1 | 1.23 -0.70 -0.45 | -0.01 -0.01 0.04 | 0.01 0.01 | 2.39 2.40", "Mg1 | -1.23 0.70 0.45 | 0.00 0.00 0.00 | 0.00 0.00 | 1.75 1.75", "O1 | 0.60 0.40 -0.55 | -0.01 -0.01 0.00 | 0.03 0.03 | -1.38 -1.38", "O2 | 0.59 -1.82 -0.43 | -0.03 0.01 0.09 | 0.02 0.00 | -1.39 -1.41", "O3 | 2.53 -0.70 -0.41 | -0.01 0.00 0.07 | 0.01 0.01 | -1.41 -1.43", "O4 | -2.21 2.16 -0.37 | 0.00 0.00 -0.01 | 0.00 0.00 | -1.71 -1.72", "O5 | -1.92 -0.90 -0.40 | -0.01 0.00 0.00 | 0.01 0.01 | -1.71 -1.71", "O6 | -2.71 0.71 1.89 | 0.00 0.01 0.00 | 0.00 0.00 | -1.71 -1.72", "O7 | -0.43 1.98 1.86 | 0.00 0.00 0.00 | 0.00 0.00 | -1.71 -1.71", "O8 | -0.45 -0.62 1.85 | 0.00 0.01 0.01 | 0.00 0.00 | -1.71 -1.71", "O9 | 2.01 -2.01 -2.73 | -0.08 0.09 0.08 | 0.68 0.04 | -1.10 -1.67", "Al1 | -1.31 -2.01 1.08 | 0.01 0.00 -0.01 | 0.00 0.00 | 2.58 2.58", "O10 | -0.41 -0.73 -2.72 | -0.05 0.00 0.01 | 0.73 0.71 | -1.06 -1.07", "O11 | 1.92 0.75 -2.75 | 0.00 0.01 0.02 | 0.66 0.69 | -1.12 -1.09", "Al2 | 3.60 -2.12 -1.68 | -0.12 0.02 -0.08 | 0.01 0.00 | 2.59 2.59", "Al3 | 1.17 -0.66 -3.96 | 0.04 -0.06 0.09 | 0.02 0.01 | 2.59 2.59", "O12 | 4.93 -1.99 -0.32 | -0.02 0.00 -0.02 | 0.00 0.00 | -1.72 -1.72", "Al4 | 1.11 -3.51 -3.39 | 0.06 0.10 0.03 | 0.01 0.00 | 2.59 2.59", "O13 | 2.63 -3.38 -4.62 | 0.00 -0.06 -0.09 | 0.20 0.00 | -1.56 -1.72", "O14 | 2.78 1.97 -4.61 | 0.02 0.01 -0.01 | 0.22 0.17 | -1.54 -1.59", "O15 | 0.41 -4.67 -4.67 | 0.01 0.00 0.01 | 0.00 0.00 | -1.73 -1.72", "Al5 | 1.14 -3.39 -6.04 | 0.03 -0.02 0.03 | 0.00 0.00 | 2.59 2.59"]}, "curves_in_HSE06": {"columns": "x | Q in u½Å | the cell's energy in eV above its own minimum, of C_Al–Mg_Al(+3) | of C_Al–Mg_Al(+2). Brackets mark a point that the curve leaves out, as one charge's electrons are changing their state there or before it, and a dash one that wasn't obtained.", "points": ["-1.68 | -2.80 | 2.600 | –", "-1.24 | -2.07 | 1.403 | (2.760)", "-0.82 | -1.36 | 0.604 | (1.800)", "-0.41 | -0.68 | 0.147 | (1.178)", "0.00 | 0.00 | 0.000 | 0.760", "0.25 | 0.42 | 0.054 | 0.498", "0.50 | 0.83 | 0.210 | 0.243", "0.75 | 1.25 | 0.446 | 0.064", "1.00 | 1.67 | (0.675) | 0.000", "1.37 | 2.29 | (0.887) | 0.151", "1.74 | 2.90 | – | 0.609", "2.11 | 3.52 | – | 1.409", "2.50 | 4.16 | – | 2.610"]}, "host_crystal": {"primitive_cell_Å": ["-4.7596 0.0000 0.0000", "2.3798 -4.1219 0.0000", "-2.3798 1.3740 4.3321"], "supercell_matrix": [[-2, -3, -1], [0, 2, -1], [3, 0, -1]], "nearest_image_Å": 12.7, "means_over_directions_in_r²SCAN": {"optical_permittivity": 3.1, "static_permittivity": 10.1, "mean_longitudinal_optical_phonon_meV": 108}, "masses_of_one_band_and_valley_in_HSE06": {"electron": {"density_of_states": 0.38, "harmonic_mean": 0.38}, "hole": {"density_of_states": 2.1, "harmonic_mean": 0.9}}}, "notes_on_the_results": {"notes_with_values_in_HSE06_unless_they_name_another_method": ["In the search for starts C_Al–Mg_Al(+3) had another spin within 0.1 eV, so its spin is undecided.", "In r²SCAN the level lies outside the gap, so one of the two charges would give up its carrier to a band.", "In r²SCAN part of the carrier's orbital lies far from the defect's middle, so its values may depend on the cell's size."]}, "run_times": ["HSE06 relaxation and search for lower electronic states in our DFT code, 3 runs (190 atoms): 27 to 39 s each on one H100.", "HSE06 in our DFT code: both charges' relaxations, the points of both curves, and the searches for lower electronic states (190 atoms): 231 s on one H100.", "HSE06 relaxation of the perfect supercell, and band edges in the primitive cell, in our DFT code (190 atoms): 22 s on one H200.", "HSE06 electron–phonon couplings with the band edges in our DFT code (190 atoms): 83 s on one H100.", "DD-r²SCAN in our DFT code: both charges' relaxations, the points of both curves, and the searches for lower electronic states (190 atoms): 249 s on one H100.", "DD-r²SCAN relaxation of the perfect supercell, and band edges in the primitive cell, in our DFT code (190 atoms): 14 s on one H200.", "HISS in our DFT code: both charges' relaxations, the points of both curves, and the searches for lower electronic states (190 atoms): 269 s on one H100.", "HISS relaxation of the perfect supercell, and band edges in the primitive cell, in our DFT code (190 atoms): 28 s on one H200.", "r²SCAN in our DFT code: both charges' relaxations, the points of both curves, and the searches for lower electronic states (190 atoms): 864 s on 32 vCPUs (AMD EPYC 9755).", "r²SCAN relaxation of the perfect supercell, and band edges in the primitive cell, in our DFT code (190 atoms): 12 s on 32 vCPUs (AMD EPYC)."]}